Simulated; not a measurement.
{"formula": "TiS2", "space_group": "P-3m1", "property": "relaxed structure and ground state", "method": {"name": "LAK", "program": "VASP 6.6.1", "in_general": "The crystal is relaxed with density functional theory in VASP, a plane-wave PAW code, using LAK, a meta-GGA functional, with spin. DFT starts from a learned potential's guess (PET-MAD or PET-OMat) where that lies near the starting structure, and from the starting structure too where the guess goes far. A few collinear magnetic orders are tried wherever a moment survives, and the relaxation keeps the starting symmetry unless such an order lowers it. All this is at 0 K, for perfectly ordered crystals, without zero-point energy, spin–orbit coupling, a Hubbard U or long-range dispersion forces. VASP gives the energies, forces and stresses, and our own optimiser moves the atoms and the cell, with the stress corrected for the finite cutoff."}, "structure": {"cell": {"a": 3.467, "c": 5.974}, "sites": [["Ti", "1a", 0, 0, 0], ["S", "2d", "1/3", "2/3", 0.2337]], "relaxed_in": "LAK", "starting_structure": "a measured one from the Crystallography Open Database", "before_relaxation": {"space_group": "P-3m1", "cell": {"a": 3.412, "c": 5.695}, "sites": [["Ti", "1a", 0, 0, 0], ["S", "2d", "1/3", "2/3", 0.25]]}}, "values": {"volume_Å3_per_atom": 20.73, "density_g_per_cm3": 2.99, "formation_energy_eV_per_atom": -1.465, "band_gap_eV": 0.52, "least_direct_gap_eV": 0.85, "magnetic_order": "none"}, "measured": ["Measured at an unlisted temperature: a = 3.412 Å and c = 5.695 Å (Ehrlich, Zeitschrift für anorganische und allgemeine Chemie 260, 1, 1949; COD 1537865). The relaxed volume is 8.3% larger. In the measured cell, the relaxed fractional coordinates put every atom within 0.10 Å of its measured place."], "notes_on_the_results": {"notes": ["Relaxed TiS₂: space group P-3m1, 3 atoms in the primitive cell, 20.73 Å³ per atom, 2.99 g/cm³", "Neighbours: Ti has 6 S at 2.44 Å [TiS₆ octahedron]. S has 3 Ti at 2.44 Å. The shortest Ti–Ti distance is 3.47 Å.", "The strongest bonds, judged by their lengths, form layers, and the shortest contact between those is S–S at 3.76 Å.", "Formation energy: −1.465 eV per atom, from ω-Ti (space group P6/mmm, ferrimagnetic in LAK, unlike the real metal; LAK puts this form 16 meV per atom lower than hcp Ti) and orthorhombic S₈ (space group Fddd).", "Magnetism: no moments. No lower state came from starting with parallel or opposed spins.", "Band gap (LAK): 0.52 eV, indirect, from Γ to L. The least direct gap is 0.85 eV, at Γ."]}, "run_times": {"this_calculation": ["VASP, LAK single point, 5 runs: from 28 s (3 atoms, 192 k-points, light settings) to 1.9 min (6 atoms, 96 k-points, spin-polarised, light settings) on 4 vCPUs (AMD EPYC), summing to 4.0 min.", "The learned potential PET-OMat, finite-difference Hessian to precondition DFT's relaxation, 2 runs (3 atoms): 7 to 11 s each on 4 vCPUs.", "VASP, LAK relaxation, 2 runs (3 atoms): 81 s (375 k-points, 3 steps) and 2.0 min (196 k-points, 5 steps) on 4 vCPUs.", "VASP, LAK single point with band energies (3 atoms, 375 k-points, bands at 264 k-points): 2.6 min on 4 vCPUs (AMD EPYC).", "Together these used 41 vCPU-minutes."]}}